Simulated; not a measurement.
{"formula": "AlAs", "crystal": "AlAs", "space_group": "F-43m", "property": "how much a point defect lowers the lattice thermal conductivity", "of": {"defect": "B on Al's site", "site": "4a (0, 0, 0)", "charge": 0, "unpaired_electrons": 0, "guest's_distance_from_that_site_in_r²SCAN_Å": 0.0, "masses_amu": {"B": 10.8, "Al": 27.0}, "1e20_per_cm3_as_percent_of_the_atoms": 0.23}, "series": ["Defects on Al's site in AlAs, at a charge of 0, as scatterers of heat", "B on Al's site in AlAs, at each charge, as a scatterer of heat", "B on Al's site in different crystals, at a charge of 0, as a scatterer of heat"], "method": {"programs": "VASP 6.6.1 for the forces, phono3py 4.13 for three-phonon scattering and the Boltzmann equation, FourPhonon 1.3 for four-phonon scattering, and our own scripts for the sum over the three lowest branches, isotope scattering (by Tamura's formula), relaxations, force constants and T-matrix", "steps": ["The defect's spin and starting structure were taken from a separate search of ours in VASP, among several structures. By that search's energies in r²SCAN, set against HSE06's band edges, this is its stable charge for Fermi levels from 0 to 2.09 eV above the valence-band top, in a gap of 2.09 eV.", "It was relaxed in r²SCAN in supercells of 64 and 216 sites, and from r²SCAN's structure in HSE06 and in PBEsol in 64, each at that method's own lattice constants. Since one k-point can distort a defect in the small supercell, r²SCAN relaxed it there with 4 symmetric ones, and the force that one alone then leaves was taken out of the other two methods' relaxations. Its distances and stretching constants are given for the large supercell in r²SCAN, and for the small one in the other two.", "In each of those, force constants were calculated for the guest and its first neighbours, and for any far-moved or spin-bearing atoms and their neighbours, by moves of ±0.02 Å, with symmetry used for equivalent atoms. In r²SCAN's small supercell that was done for the nearest 17 atoms, out to about the second neighbours, and every method takes the outer ones' part from there. HSE06 and PBEsol take the change from the small supercell to the large one from r²SCAN. Further out, to about 11 Å, the change in the force constants comes from the defect's strain and the pure crystal's third-order constants.", "Each phonon's rate of scattering is the T-matrix's, which holds to all orders for one defect in an endless crystal (after Mingo and others, 2010). It's averaged over the defect's orientations, multiplied by the concentration, and added to the phonon's other rates. A rate that is given for a frequency is a weighted mean over the phonons within about 12% of it, each scaled to it as the fourth power (or within about 20% and as the square, for the pure crystal's). So near a sharp resonance it can be far from the rate at that very frequency. Mass and bonds interfere, so their separate parts don't add up to the whole. A resonance here is a frequency at which one scattering channel's phase shift rises through an odd multiple of π/2, where that channel scatters as strongly as it can. It may be sharp or very broad, and is counted only if the shift goes on by at least 0.1π before it falls back. The shifts are found with the crystal's spectrum smoothed over about 0.2% of its highest frequency, so a resonance that needs a sharper feature of that spectrum, such as a flat band's edge, isn't counted. In 200 tests on coarser grids of frequencies and wavevectors, 96% gave the same result within 3%. In the others the lowest resonance moved by up to 60%, or was found on only one grid.", "The pure crystal was relaxed in each method, at 0 K and with no thermal expansion. HSE06's was relaxed in r²SCAN with the hybrid's change in the forces and stress added, as found in a supercell of 64 atoms.", "Its harmonic force constants come from moving each atom by ±0.02 Å, in r²SCAN in a supercell of 216 atoms. HSE06's and PBEsol's are those, plus the method's own difference from r²SCAN in 64 atoms. Each supercell has one k-point, away from Γ, and a cutoff of 420 eV. The dipoles' long-range part has VASP's Born charges in PBEsol, and the electronic permittivity in r²SCAN from our DFT code. It's multiplied by 0.99 in HSE06 and 0.89 in PBEsol, as fitted to their distant force constants.", "Its third- and fourth-order constants were fitted to the forces in small, randomly shaken supercells, in r²SCAN and in PBEsol. HSE06 has no fit of its own. It takes r²SCAN's, with the third order multiplied by 1.01, the ratio of the two methods' cubic forces in one shaken supercell.", "The conductivity is the lattice's alone, with three-phonon, four-phonon and natural isotope scattering, and is a mean over directions unless one is named. Relaxation times were summed over a mesh of 29,791 wavevectors, except in the three lowest branches, which our own script summed over 6,000 distinct ones that crowd towards Γ. There the three- and four-phonon rates are interpolated, with the three-phonon ones near Γ calculated on meshes two and four times as fine. For longer waves than were calculated, both are taken to fall as the square of the frequency. What the full solution of the Boltzmann equation adds to the relaxation times' result was taken from a mesh of 9,261 wavevectors, and the tunnelling between branches was added."], "known_error": "This method missed our pass mark against measurements at 300 K. For 11 impurities that give few free carriers, r²SCAN's added thermal resistivity is typically off by a factor of 1.6, either way, where the mark was 1.5. The worst three are off by 2.5 to 3, and the conductivity itself typically by 22%. Of 21 pairs of their samples that differ clearly, 15 are in the right order. A twelfth impurity gave no result. The change in the force constants is cut off beyond the nearest atoms, in every method alike. Against r²SCAN's own forces for a frozen sound wave, on ten dopants, that put the bonds' part of the scattering off by about 10% in the middle of the acoustic band, and by a typical factor of 1.5 (2.7 at worst) at the lowest frequencies tested, either way. Against published calculations of 12 defects, r²SCAN's added resistivity is within 40% for nine. For three shallow dopants it's about two to four times smaller than theirs, which we haven't explained."}, "results": {"r²SCAN": {"mean_conductivity_at_300_K_W_per_m_K": {"pure": 99.9, "1e17 per cm³": 99.8, "1e18 per cm³": 98.6, "1e19 per cm³": 89.1, "1e20 per cm³": 57.2, "1e21 per cm³": 25.6}, "defects_per_cm3_that_lower_it_by": {"a tenth": 9.1e+18, "half": 1.6e+20}, "with_1e20_defects_per_cm3": {"fall_at_300_K_percent": 43, "added_thermal_resistivity_at_300_K_m_K_per_kW": 7.5, "conductivity_at_300_K_with_part_of_the_scattering_W_per_m_K": {"the change of mass alone": 89.9, "the change of the bonds alone": 59.6}, "other_conductivities_W_per_m_K": {"at 200 K": {"pure": 173, "with_defects": 83.4}, "at 400 K": {"pure": 68.4, "with_defects": 43.9}, "at 600 K": {"pure": 39.9, "with_defects": 29.7}, "with boundaries that limit free paths to 20 nm, at 300 K": {"pure": 9.52, "with_defects": 7.58}, "with boundaries that limit free paths to 100 nm, at 300 K": {"pure": 27.6, "with_defects": 17.8}, "with boundaries that limit free paths to 1000 nm, at 300 K": {"pure": 68.7, "with_defects": 37.7}}, "below_which_half_of_the_heat_is_carried_by_relaxation_times_at_300_K": {"frequency_THz": {"pure": 2.5}, "free_path_nm": {"pure": 350}}, "mean_scattering_rates_of_phonons_at_300_K_per_ns": {"0.5 THz": {"by_the_defects": 0.0069, "by_their_mass_alone": 0.00072, "by_their_bonds_alone": 0.006, "in_the_pure_crystal": 1.0}, "1 THz": {"by_the_defects": 0.12, "by_their_mass_alone": 0.012, "by_their_bonds_alone": 0.11, "in_the_pure_crystal": 3.3}, "1.5 THz": {"by_the_defects": 0.87, "by_their_mass_alone": 0.072, "by_their_bonds_alone": 0.73, "in_the_pure_crystal": 4.8}, "2 THz": {"by_the_defects": 4.4, "by_their_mass_alone": 0.3, "by_their_bonds_alone": 3.8, "in_the_pure_crystal": 7.1}, "3 THz": {"by_the_defects": 41, "by_their_mass_alone": 3.0, "by_their_bonds_alone": 38, "in_the_pure_crystal": 18}, "4 THz": {"by_the_defects": 76, "by_their_mass_alone": 4.4, "by_their_bonds_alone": 67, "in_the_pure_crystal": 54}}}, "lowest_resonance": "none up to 4.5 THz, below which over 90% of the pure crystal's heat is carried", "the_guest's_neighbours": [{"to": "4 As", "distance_Å": 2.18, "stretching_constant_eV_per_Å2": 4.1}], "Al's_neighbours_in_the_pure_crystal": [{"to": "4 As", "distance_Å": 2.46, "stretching_constant_eV_per_Å2": 5.8}], "principal_stiffnesses_against_moving_that_atom_alone_eV_per_Å2": {"B": [9.5, 9.5, 9.5], "Al in the pure crystal": [10.1, 10.1, 10.1]}}, "HSE06": {"mean_conductivity_at_300_K_W_per_m_K": {"pure": 99.6, "1e17 per cm³": 99.4, "1e18 per cm³": 98.2, "1e19 per cm³": 88.4, "1e20 per cm³": 55.9, "1e21 per cm³": 24.2}, "defects_per_cm3_that_lower_it_by": {"a tenth": 8.7e+18, "half": 1.5e+20}, "with_1e20_defects_per_cm3": {"fall_at_300_K_percent": 44, "added_thermal_resistivity_at_300_K_m_K_per_kW": 7.8, "conductivity_at_300_K_with_part_of_the_scattering_W_per_m_K": {"the change of mass alone": 89.9, "the change of the bonds alone": 58.2}, "other_conductivities_W_per_m_K": {"at 200 K": {"pure": 173, "with_defects": 81.5}, "at 400 K": {"pure": 68.3, "with_defects": 43.2}, "at 600 K": {"pure": 40.2, "with_defects": 29.4}, "with boundaries that limit free paths to 20 nm, at 300 K": {"pure": 9.58, "with_defects": 7.52}, "with boundaries that limit free paths to 100 nm, at 300 K": {"pure": 27.6, "with_defects": 17.4}, "with boundaries that limit free paths to 1000 nm, at 300 K": {"pure": 68.2, "with_defects": 36.6}}, "below_which_half_of_the_heat_is_carried_by_relaxation_times_at_300_K": {"frequency_THz": {"pure": 2.5}, "free_path_nm": {"pure": 360}}, "mean_scattering_rates_of_phonons_at_300_K_per_ns": {"0.5 THz": {"by_the_defects": 0.0082, "by_their_mass_alone": 0.00073, "by_their_bonds_alone": 0.0074, "in_the_pure_crystal": 1.1}, "1 THz": {"by_the_defects": 0.15, "by_their_mass_alone": 0.013, "by_their_bonds_alone": 0.13, "in_the_pure_crystal": 3.3}, "1.5 THz": {"by_the_defects": 1.0, "by_their_mass_alone": 0.073, "by_their_bonds_alone": 0.87, "in_the_pure_crystal": 4.5}, "2 THz": {"by_the_defects": 5.0, "by_their_mass_alone": 0.31, "by_their_bonds_alone": 4.4, "in_the_pure_crystal": 7.2}, "3 THz": {"by_the_defects": 46, "by_their_mass_alone": 3.2, "by_their_bonds_alone": 43, "in_the_pure_crystal": 19}, "4 THz": {"by_the_defects": 81, "by_their_mass_alone": 4.6, "by_their_bonds_alone": 73, "in_the_pure_crystal": 46}}}, "lowest_resonance": {"frequency_THz": 4.5}, "the_guest's_neighbours": [{"to": "4 As", "distance_Å": 2.17, "stretching_constant_eV_per_Å2": 4.4}], "Al's_neighbours_in_the_pure_crystal": [{"to": "4 As", "distance_Å": 2.46, "stretching_constant_eV_per_Å2": 5.9}], "principal_stiffnesses_against_moving_that_atom_alone_eV_per_Å2": {"B": [10.3, 10.3, 10.3], "Al in the pure crystal": [10.2, 10.2, 10.2]}}, "PBEsol": {"mean_conductivity_at_300_K_W_per_m_K": {"pure": 70.6, "1e17 per cm³": 70.6, "1e18 per cm³": 70.0, "1e19 per cm³": 65.1, "1e20 per cm³": 44.9, "1e21 per cm³": 20.3}, "defects_per_cm3_that_lower_it_by": {"a tenth": 1.4e+19, "half": 2.3e+20}, "with_1e20_defects_per_cm3": {"fall_at_300_K_percent": 36, "added_thermal_resistivity_at_300_K_m_K_per_kW": 8.1, "conductivity_at_300_K_with_part_of_the_scattering_W_per_m_K": {"the change of mass alone": 66.3, "the change of the bonds alone": 46.5}, "other_conductivities_W_per_m_K": {"at 200 K": {"pure": 122, "with_defects": 66.7}, "at 400 K": {"pure": 48.3, "with_defects": 33.9}, "at 600 K": {"pure": 28.2, "with_defects": 22.4}, "with boundaries that limit free paths to 20 nm, at 300 K": {"pure": 8.2, "with_defects": 6.41}, "with boundaries that limit free paths to 100 nm, at 300 K": {"pure": 21.5, "with_defects": 13.9}, "with boundaries that limit free paths to 1000 nm, at 300 K": {"pure": 47.8, "with_defects": 28.5}}, "below_which_half_of_the_heat_is_carried_by_relaxation_times_at_300_K": {"frequency_THz": {"pure": 2.1}, "free_path_nm": {"pure": 310}}, "mean_scattering_rates_of_phonons_at_300_K_per_ns": {"0.5 THz": {"by_the_defects": 0.012, "by_their_mass_alone": 0.00092, "by_their_bonds_alone": 0.01, "in_the_pure_crystal": 1.4}, "1 THz": {"by_the_defects": 0.22, "by_their_mass_alone": 0.016, "by_their_bonds_alone": 0.19, "in_the_pure_crystal": 3.4}, "1.5 THz": {"by_the_defects": 1.7, "by_their_mass_alone": 0.1, "by_their_bonds_alone": 1.5, "in_the_pure_crystal": 5.1}, "2 THz": {"by_the_defects": 11, "by_their_mass_alone": 0.54, "by_their_bonds_alone": 9.9, "in_the_pure_crystal": 14}, "3 THz": {"by_the_defects": 80, "by_their_mass_alone": 4.6, "by_their_bonds_alone": 77, "in_the_pure_crystal": 35}, "4 THz": {"by_the_defects": 89, "by_their_mass_alone": 5.7, "by_their_bonds_alone": 87, "in_the_pure_crystal": 43}}}, "lowest_resonance": {"frequency_THz": 4.2}, "the_guest's_neighbours": [{"to": "4 As", "distance_Å": 2.17, "stretching_constant_eV_per_Å2": 4.4}], "Al's_neighbours_in_the_pure_crystal": [{"to": "4 As", "distance_Å": 2.46, "stretching_constant_eV_per_Å2": 5.8}], "principal_stiffnesses_against_moving_that_atom_alone_eV_per_Å2": {"B": [9.8, 9.8, 9.8], "Al in the pure crystal": [9.6, 9.6, 9.6]}}}, "agreement": "At 300 K, 1e20 of these defects per cm³ lower the mean conductivity by 43% in r²SCAN, 44% in HSE06 and 36% in PBEsol. So the methods agree closely on the added resistivity, whose largest value is 1.08 times the smallest. Beside that of the Al that it replaces, the guest's mean stiffness is 6% lower in r²SCAN, 1% higher in HSE06 and 2% higher in PBEsol. In every method the change of the bonds alone scatters more than that of mass. The lowest resonance is at 4.5 THz in HSE06 and 4.2 THz in PBEsol, but r²SCAN has none in the range that was searched.", "structure": {"host": {"cell_in_Å": {"r²SCAN": {"a": 5.677}, "HSE06": {"a": 5.676}, "PBEsol": {"a": 5.682}}, "sites_in_r²SCAN": [["Al", "4a", 0.0, 0.0, 0.0], ["As", "4c", 0.25, 0.25, 0.25]], "starting_structure": "a measured one from the Crystallography Open Database"}, "the_guest's_place_in_r²SCAN_as_fractions_of_the_cell": [0.0, 0.0, 0.0], "nearby_atoms_in_r²SCAN_in_Å_from_the_guest_with_x_along_a_and_y_in_the_plane_of_a_and_b": [["B", 0.0, 0.0, 0.0], ["As", 1.26, 1.26, 1.26], ["As", -1.26, -1.26, 1.26], ["As", -1.26, 1.26, -1.26], ["As", 1.26, -1.26, -1.26], ["Al", 2.78, 2.78, -0.01], ["Al", -2.78, -2.78, -0.01], ["Al", -2.78, -0.01, -2.78], ["Al", 0.01, 2.78, -2.78], ["Al", 2.78, -0.01, 2.78], ["Al", 0.01, -2.78, 2.78], ["Al", 2.78, -2.78, 0.01], ["Al", -0.01, -2.78, -2.78], ["Al", 2.78, 0.01, -2.78], ["Al", -2.78, 2.78, 0.01], ["Al", -2.78, 0.01, 2.78], ["Al", -0.01, 2.78, 2.78]]}, "notes": {"on all the methods": ["These values are for this defect alone, spread at random, with no clusters or precipitates. The higher concentrations may be far more than the crystal can dissolve.", "Spin–orbit coupling is left out.", "In r²SCAN, the added resistivity at 1e20 per cm³ changes by 0.72% without the finest mesh of wavevectors, by relaxation times, and by 1.5% if the second neighbours' own force constants come from the strain alone.", "The pure crystal's own force constants and scattering rates were calculated once beforehand, in 100 core-hours, which the runs below leave out."]}, "run_times": ["r²SCAN relaxation in VASP, 2 runs (64 to 216 atoms): 341 to 831 s each on 32 vCPUs (AMD EPYC).", "r²SCAN relaxation in VASP (64 atoms): 51 s on 16 vCPUs (Intel Xeon).", "r²SCAN force constants in VASP (64 atoms): 454 s on 16 vCPUs (Intel Xeon).", "the change in the force constants, and the supercell's stability, 4 runs: 2 s each on 4 vCPUs (AMD EPYC).", "r²SCAN force constants in VASP, 2 runs (216 atoms): 2,064 to 2,141 s each on 32 vCPUs (AMD EPYC, Intel Xeon).", "the T-matrix, and the Boltzmann equation in phono3py, 3 runs: 286 to 296 s each on 16 vCPUs (Intel Xeon).", "the scattering's phase shifts, for any resonances, 3 runs: 96 to 104 s each on 16 vCPUs (AMD EPYC).", "HSE06 relaxation in VASP (64 atoms): 300 s on 16 vCPUs (AMD EPYC).", "HSE06 force constants in VASP (64 atoms): 914 s on 16 vCPUs (Intel Xeon).", "PBEsol relaxation in VASP (64 atoms): 61 s on 16 vCPUs (AMD EPYC).", "PBEsol force constants in VASP (64 atoms): 157 s on 16 vCPUs (AMD EPYC)."]}